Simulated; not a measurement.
{"formula": "Pd2Cu5Au5", "space_group": "C2/m", "property": "Mössbauer parameters", "of": {"nucleus": "197Au"}, "method": {"name": "r²SCAN", "program": "dft", "known_error": "Those of linear gold(I) were 11 to 38% too small, and those of square-planar gold(III) up to 1.9 mm/s off, most of all where the measured one is near zero."}, "notes": ["Spin–orbit coupling is left out, which can move the gradients at and beside Au. In our tests it moved some heavy elements' by next to nothing, and Bi's in Bi₂Se₃ by over half."], "caution": "Some of these results are doubtful; see the notes after them.", "values": {"sites": {"Au1": {"isomer_shift_mm_per_s": null, "quadrupole_splitting_mm_per_s": -0.75, "Vzz_1e21_V_per_m2": -6.52, "asymmetry": 0.74, "Vzz_axis": "towards a neighbouring Au"}, "Au2": {"isomer_shift_mm_per_s": null, "quadrupole_splitting_mm_per_s": -0.31, "Vzz_1e21_V_per_m2": -2.7, "asymmetry": 0.67, "Vzz_axis": "at 75° to its shortest bond (to Cu)"}, "Au3": {"isomer_shift_mm_per_s": null, "quadrupole_splitting_mm_per_s": -0.3, "Vzz_1e21_V_per_m2": -2.63, "asymmetry": 0.72, "Vzz_axis": "towards a neighbouring Au"}}}, "structure": {"cell": {"a": 12.491, "b": 4.456, "c": 7.338, "beta": 120.39}, "sites": [["Pd", "4i", 0.1595, 0, 0.8052], ["Cu", "2a", 0, 0, 0], ["Cu", "4i", 0.0772, 0, 0.3959], ["Cu", "4i", 0.2368, 0, 0.2209], ["Au", "2d", 0, 0.5, 0.5], ["Au", "4i", 0.3207, 0, 0.6375], ["Au", "4i", 0.4133, 0, 0.0714]], "relaxed_in": "r²SCAN", "starting_structure": "a calculated one from the Alexandria database"}, "ground_state": {"method": "r²SCAN", "program": "dft", "energy_above_hull_meV_per_atom": 55, "magnetic_order": "none"}, "notes_on_the_results": {"notes": ["The parameters are for atoms at rest. Velocities are for the γ ray of 77.3 keV. The splitting has the sign of eQVzz, for the ground level's tabulated quadrupole moment Q of +547 mb (Stone, IAEA, INDC(NDS)-0833, 2021). A site's number counts its element's sites in the structure's order.", "At Au1 the isomer shift comes out as +0.59 mm/s.", "At Au1, a coarser mesh of k-points changes the quadrupole splitting by 0.06 mm/s.", "At Au2 the isomer shift comes out as +1.14 mm/s.", "At Au2, a coarser mesh of k-points changes the quadrupole splitting by 0.05 mm/s.", "At Au3 the isomer shift comes out as +0.96 mm/s.", "At Au3, a coarser mesh of k-points changes the quadrupole splitting by 0.05 mm/s.", "By Löwdin's projections in the DFT code, Au1's d orbitals hold 9.76 electrons, and dxy + dx²−y² − (dxz + dyz)/2 − dz² is +0.02, with z along the axis of Vzz; Au2's d orbitals hold 9.75 electrons, and dxy + dx²−y² − (dxz + dyz)/2 − dz² is +0.01, with z along the axis of Vzz; Au3's d orbitals hold 9.75 electrons, and dxy + dx²−y² − (dxz + dyz)/2 − dz² is +0.01, with z along the axis of Vzz. These counts move charge from anions to cations, so they compare only between sites with like neighbours, and to about 0.03 electron. A positive imbalance makes Vzz more positive, but uneven p orbitals, which aren't counted, often outweigh it.", "The isomer shift is against a source in Pt, from the density at the nucleus by a straight line that is fitted to the measured shifts of 12 sites. It misses those by nearly a fifth of their range, so the shift isn't given as a value."]}, "run_times": {"this_property": ["r²SCAN single point with electric field gradients (12 atoms, 980 k-points): 22 s on 16 vCPUs (Intel Xeon).", "r²SCAN single point with electric field gradients on a coarser k-mesh as a check (12 atoms, 576 k-points): 69 s on 4 vCPUs (Intel Xeon).", "r²SCAN single point (12 atoms, 576 k-points): 49 s on 16 vCPUs (Intel Xeon).", "Together these used 24 vCPU-minutes."]}}